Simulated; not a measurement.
{"formula": "LaNiIr", "space_group": "P-6m2", "property": "electric field gradients and quadrupole couplings", "method": {"name": "r²SCAN", "program": "our DFT code", "known_error": "These runs use's own PAW data, which differ from the ground state's."}, "notes": ["The gradients are for atoms at rest. Vzz is the tensor's principal value of largest size. A coupling is the size of eQVzz/h, for the isotope's tabulated quadrupole moment Q (Stone, IAEA, INDC(NDS)-0833, 2021).", "Spin–orbit coupling is left out, which can move the gradients at and beside Ir. In our tests it moved some heavy elements' by next to nothing, and Bi's in Bi₂Se₃ by over half."], "caution": "Some of these results are doubtful; see the notes after them.", "values": {"sites": {"La": {"Vzz_1e21_V_per_m2": -10.1, "asymmetry": 0.0, "isotope": "139La", "quadrupole_coupling_size_MHz": 50.3, "highest_NQR_line_MHz": 10.8}, "Ni": {"Vzz_1e21_V_per_m2": -5.27, "asymmetry": 0.0, "isotope": "61Ni", "quadrupole_coupling_size_MHz": 20.6, "highest_NQR_line_MHz": 10.3}, "Ir": {"Vzz_1e21_V_per_m2": 11.9, "asymmetry": 0.0, "Vzz_axis": "along c", "isotope": "191Ir", "quadrupole_coupling_size_MHz": 235, "highest_NQR_line_MHz": 117}}}, "structure": {"cell": {"a": 4.147, "c": 4.116}, "sites": [["La", "1a", 0, 0, 0], ["Ni", "1d", "1/3", "2/3", 0.5], ["Ir", "1f", "2/3", "1/3", 0.5]], "relaxed_in": "r²SCAN", "starting_structure": "a calculated one from the Alexandria database"}, "ground_state": {"method": "r²SCAN", "program": "our DFT code", "energy_above_hull_meV_per_atom": 33, "magnetic_order": "none"}, "notes_on_the_results": {"notes": ["By Löwdin's projections in our DFT code, Ir's d orbitals hold 8.17 electrons, and dxy + dx²−y² − (dxz + dyz)/2 − dz² is −0.24, with z along the axis of Vzz. These counts move charge from anions to cations, so they compare only between sites with like neighbours, and to about 0.03 electron. A positive imbalance makes Vzz more positive, but uneven p orbitals, which aren't counted, often outweigh it.", "The gradient at Ir is less sure than the known error says.", "The gradient at Ni is less sure than the known error says. In our repeats of gradients over 0.3 × 10²¹ V/m² that passed our other checks, our DFT code's and VASP's sizes differed by over a quarter at 17 of 48 sites of Ni, against 4% of the sites of most other elements.", "At La and Ni, a coarser mesh of k-points may change the gradient by up to a quarter, or by 0.04 × 10²¹ V/m² where it is small.", "The remaining notes are on the crystal's structure and ground state.", "Another structure of this formula, one from Alexandria in space group Imma, lies 27 meV per atom below the crystal."]}, "run_times": {"this_property": ["Our DFT code, r²SCAN single point with electric field gradients (3 atoms, 27×27×27 k-mesh): 2.6 min on 4 vCPUs (Intel Xeon).", "Our DFT code, r²SCAN single point with electric field gradients on a coarser k-mesh as a check (3 atoms, 20×20×20 k-mesh): 79 s on 4 vCPUs (Intel Xeon).", "Our DFT code, r²SCAN single point (3 atoms, 16×16×16 k-mesh): 32 s on 4 vCPUs (Intel Xeon).", "Together these used 18 vCPU-minutes."]}}